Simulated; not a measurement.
{"material": "amorphous Mg₀.₉Al₀.₁O₁.₀₅ on monolayer MoS₂", "family": "amorphous insulators on monolayer channels", "design": {"channel": "MoS2", "host": "Mg", "guest": "Al", "share": 0.1, "nitrogen": 0}, "what": "one periodic stack of amorphous Mg₀.₉Al₀.₁O₁.₀₅ and monolayer MoS₂, with two interfaces", "formula": "Al8Mg67Mo12H8O83S24", "method": "A stack is periodic, with one perfect trigonal prismatic sheet of 12 formula units between the two faces of a film of the insulator. The film was melted and quenched alone by the learned potential PET-MAD, with every mass set to 25 u, and four hydrogens on each face, which extra anions balance (two H₂O in an oxide). Restraints kept it within 21 Å, the anions apart, and each hydrogen on an anion near its face. That potential, with D3's dispersion, laid the sheet on the film and set the stack's height. Then r²SCAN+rVV10 relaxed its atoms for up to about eight steps at Γ, and r²SCAN at one other k-point lined up the sheet and the film's middle by the potentials at their atoms. The insulator's edges are medians over 6 cells of the glass alone, which PET-MAD quenched and r²SCAN relaxed. They are from PBE0 with 1/ε∞ of exact exchange, in one snapshot of PET-MAD's zero-point and 300 K vibrations. The sheet is cut from the 2H crystal, as r²SCAN+rVV10 relaxes that. Its edges are the free sheet's in HSE06, each moved as spin–orbit coupling moves r²SCAN's. The code is our DFT code, but for the crystal, the spin–orbit shifts and the glass's ε∞, which are VASP's.", "check_against_measurements": {"summary": "This method failed its check, against 20 barriers for holes by photoemission on MoS₂ and WS₂ of one or more layers. A change of insulator was 1.31 eV off (root mean square), where 0.5 was allowed and predicting no change gives 1.28. The values were 1.0 eV off, and the worst, one each of TiO₂ and ZnO, 2.5 eV. Three changes of channel on silica were 0.95 eV off, against 0.57. Six conduction edges by internal photoemission were from 0.4 eV too low to 1.4 eV too high. These figures are from before hydrogen was tethered to the anions in the melt. The channel's gap, which the barrier for electrons subtracts, is unchecked, as are the density, the permittivity and the bonds.", "properties": {}}, "caveats": ["The barriers rest on the dipoles of the film's faces, which the potential and the assumed amount of hydrogen set, and the standard errors leave that out. The potential feels no long-range field, and nothing keeps a film unpolarised. So a stack's barriers are for the film's middle, between faces whose own can differ by 2 eV. An insulator that is grown on a sheet may meet it quite differently, and its screening of the sheet's gap isn't included.", "A stack has a gap if r²SCAN gives it over 0.3 eV at its one k-point. The others are averaged in, and the mean is unsound if they are the majority.", "By our own rule, a cell is partly crystallised if its cations' strongest Bragg peak is over half a perfect crystal's. Glassy ones have 0.15 to 0.4 of it, and some lie between.", "The hybrid's gaps of these glasses can miss those of real films by about 2 eV either way. Silica's is 9.9 eV against a measured 8.9 (Afanas'ev and Stesmans, 2000).", "The quick quench leaves defects in some films, such as molecules of water, or silicon with under four anions."], "this_stack": {"electron_barrier_ev": 2.417, "hole_barrier_ev": 1.217, "r2scan_gap_at_one_k_point_ev": 1.685}, "mean_of_all_stacks": {"electron_barrier_ev": 2.899, "hole_barrier_ev": 0.736, "percent_with_a_gap": 100.0}, "partly_crystallised": false, "strongest_bragg_peak_of_the_cations": 0.258, "closest_pair_across_without_hydrogen": {"atoms": "S–O", "angstrom": 2.93}, "hydrogens_on_no_anion": 0, "oxygens_with_two_or_more_hydrogens": 0, "quench_ps": 15.0, "structure_from_learned_potential": {"lattice_angstrom": [[11.0, 0.0, 0.0], [-5.5, 9.526, 0.0], [0.0, 0.0, 26.252]], "sites_fractional": [["Mo", 0.1632, 0.6686, 0.0571], ["S", 0.8326, 0.3365, 0.9965], ["S", 0.8327, 0.3387, 0.1146], ["Mo", 0.3298, 0.0019, 0.0565], ["S", 0.9999, 0.6729, 0.9978], ["S", 0.9955, 0.6691, 0.1156], ["Mo", 0.1639, 0.1695, 0.0559], ["S", 0.8317, 0.837, 0.9966], ["S", 0.8278, 0.8345, 0.1143], ["Mo", 0.3306, 0.5045, 0.0553], ["S", 0.9977, 0.1701, 0.9966], ["S", 0.9973, 0.1695, 0.1153], ["Mo", 0.497, 0.8357, 0.0559], ["S", 0.1637, 0.5045, 0.9968], ["S", 0.1645, 0.5024, 0.1156], ["Mo", 0.4986, 0.3382, 0.0546], ["S", 0.1636, 0.0021, 0.9971], ["S", 0.1633, 0.0031, 0.116], ["Mo", 0.6629, 0.6692, 0.055], ["S", 0.33, 0.3367, 0.9961], ["S", 0.3331, 0.3395, 0.1132], ["Mo", 0.8306, 0.0028, 0.0558], ["S", 0.4967, 0.6705, 0.996], ["S", 0.4972, 0.6695, 0.1149], ["Mo", 0.6655, 0.1699, 0.0556], ["S", 0.3275, 0.8341, 0.9982], ["S", 0.331, 0.8358, 0.116], ["Mo", 0.8308, 0.504, 0.0555], ["S", 0.4969, 0.1681, 0.9966], ["S", 0.4991, 0.1731, 0.1139], ["Mo", 0.9968, 0.8365, 0.0566], ["S", 0.6648, 0.504, 0.9955], ["S", 0.6633, 0.5039, 0.1141], ["Mo", 0.999, 0.3374, 0.0559], ["S", 0.6645, 0.0028, 0.9968], ["S", 0.6641, 0.0026, 0.1148], ["O", 0.8972, 0.4027, 0.7021], ["O", 0.1482, 0.6897, 0.4279], ["O", 0.7782, 0.1123, 0.2962], ["O", 0.8282, 0.9087, 0.4951], ["Mg", 0.8161, 0.2936, 0.6382], ["O", 0.8803, 0.9352, 0.2309], ["Mg", 0.538, 0.2682, 0.3677], ["O", 0.8931, 0.4535, 0.4722], ["O", 0.2703, 0.5138, 0.4312], ["O", 0.6929, 0.1024, 0.5], ["Mg", 0.128, 0.5901, 0.5949], ["Mg", 0.2728, 0.3589, 0.2746], ["O", 0.931, 0.5529, 0.8885], ["O", 0.4305, 0.1316, 0.8202], ["O", 0.4061, 0.0221, 0.4689], ["Mg", 0.1326, 0.9414, 0.7787], ["O", 0.9464, 0.4096, 0.5834], ["O", 0.3871, 0.8507, 0.7911], ["Al", 0.4532, 0.6183, 0.4498], ["O", 0.0108, 0.7109, 0.2396], ["O", 0.2876, 0.0699, 0.7332], ["Mg", 0.6379, 0.5539, 0.5475], ["O", 0.3032, 0.3625, 0.8003], ["O", 0.6183, 0.3956, 0.2344], ["Mg", 0.8609, 0.9224, 0.4177], ["O", 0.6831, 0.9371, 0.8414], ["O", 0.3935, 0.3184, 0.6666], ["Mg", 0.435, 0.0183, 0.7503], ["O", 0.1343, 0.9555, 0.5157], ["O", 0.0731, 0.3877, 0.8687], ["Mg", 0.6289, 0.5449, 0.7943], ["Mg", 0.044, 0.4154, 0.7458], ["Mg", 0.9213, 0.0521, 0.6333], ["Mg", 0.6605, 0.9126, 0.5166], ["O", 0.5307, 0.6545, 0.7879], ["O", 0.8408, 0.6447, 0.5513], ["Mg", 0.1765, 0.0997, 0.5681], ["Al", 0.3377, 0.9343, 0.3467], ["Mg", 0.6001, 0.4486, 0.6686], ["O", 0.4098, 0.8532, 0.3872], ["Mg", 0.5716, 0.0237, 0.4349], ["Mg", 0.8696, 0.4484, 0.3601], ["Al", 0.5688, 0.4999, 0.2711], ["Mg", 0.1036, 0.0603, 0.3511], ["O", 0.4806, 0.7773, 0.4767], ["Mg", 0.2323, 0.8859, 0.5678], ["O", 0.69, 0.1723, 0.2147], ["O", 0.7148, 0.9801, 0.4028], ["Mg", 0.9315, 0.8052, 0.5034], ["O", 0.6256, 0.3648, 0.516], ["Mg", 0.3826, 0.2464, 0.7744], ["O", 0.1008, 0.7398, 0.6193], ["Mg", 0.1163, 0.2532, 0.8309], ["Al", 0.9827, 0.1048, 0.7506], ["Mg", 0.3907, 0.4095, 0.3748], ["Mg", 0.9469, 0.6862, 0.8352], ["O", 0.2473, 0.4954, 0.5874], ["Mg", 0.7672, 0.9327, 0.2903], ["Mg", 0.8213, 0.5264, 0.2483], ["O", 0.9615, 0.2343, 0.7819], ["O", 0.5745, 0.8269, 0.6866], ["O", 0.2134, 0.555, 0.3135], ["O", 0.4371, 0.5408, 0.2561], ["O", 0.3794, 0.8961, 0.6847], ["O", 0.912, 0.7638, 0.4293], ["Mg", 0.9332, 0.8134, 0.2788], ["Mg", 0.0693, 0.3326, 0.5614], ["O", 0.4417, 0.9117, 0.8996], ["Mg", 0.3878, 0.6802, 0.2755], ["O", 0.1912, 0.2885, 0.3477], ["Mg", 0.6425, 0.7568, 0.6309], ["O", 0.0636, 0.2724, 0.253], ["Mg", 0.5151, 0.9369, 0.6267], ["Mg", 0.6948, 0.2927, 0.7233], ["Mg", 0.8585, 0.792, 0.7143], ["O", 0.4893, 0.5423, 0.502], ["Mg", 0.1985, 0.8827, 0.6752], ["O", 0.7889, 0.6018, 0.6839], ["O", 0.0518, 0.1531, 0.6901], ["Mg", 0.7782, 0.66, 0.3632], ["O", 0.3541, 0.2674, 0.5601], ["Mg", 0.393, 0.6642, 0.5469], ["Mg", 0.2229, 0.1518, 0.6822], ["O", 0.5609, 0.8478, 0.2929], ["O", 0.6185, 0.4656, 0.8615], ["Mg", 0.7814, 0.1527, 0.365], ["O", 0.1434, 0.8268, 0.8335], ["Mg", 0.4341, 0.1816, 0.6209], ["Mg", 0.5754, 0.0354, 0.2696], ["O", 0.4, 0.0257, 0.2251], ["O", 0.4618, 0.3575, 0.3153], ["Mg", 0.2559, 0.6433, 0.3797], ["O", 0.8489, 0.8519, 0.6408], ["Mg", 0.9302, 0.5902, 0.725], ["Mg", 0.7235, 0.8238, 0.8008], ["O", 0.817, 0.7138, 0.7916], ["Mg", 0.0987, 0.5287, 0.4742], ["Mg", 0.0845, 0.6315, 0.2907], ["O", 0.0711, 0.0713, 0.7988], ["Al", 0.9363, 0.4219, 0.8501], ["Mg", 0.4, 0.7564, 0.7251], ["O", 0.9572, 0.3241, 0.3847], ["O", 0.0272, 0.1422, 0.5716], ["O", 0.0431, 0.8002, 0.7243], ["Mg", 0.4366, 0.3429, 0.4953], ["Mg", 0.7065, 0.3989, 0.4471], ["O", 0.1212, 0.9969, 0.2812], ["O", 0.063, 0.0929, 0.428], ["O", 0.7028, 0.4626, 0.3804], ["Mg", 0.337, 0.954, 0.8525], ["Mg", 0.987, 0.0983, 0.4986], ["Mg", 0.0765, 0.1071, 0.2328], ["O", 0.8742, 0.8871, 0.3422], ["Mg", 0.8747, 0.2566, 0.245], ["O", 0.5955, 0.3706, 0.7617], ["Mg", 0.7548, 0.1171, 0.8112], ["O", 0.1973, 0.9417, 0.3831], ["Mg", 0.5424, 0.1371, 0.5228], ["O", 0.2454, 0.5685, 0.7491], ["O", 0.3988, 0.273, 0.4255], ["Al", 0.0553, 0.7642, 0.3995], ["O", 0.7702, 0.2805, 0.8433], ["O", 0.8145, 0.954, 0.7409], ["O", 0.2245, 0.6946, 0.5297], ["Mg", 0.5669, 0.8203, 0.3672], ["Al", 0.6979, 0.9963, 0.7065], ["O", 0.9943, 0.5401, 0.7954], ["Mg", 0.367, 0.4157, 0.6088], ["O", 0.5323, 0.6309, 0.39], ["O", 0.5663, 0.56, 0.6132], ["O", 0.3062, 0.6128, 0.8496], ["O", 0.6334, 0.2875, 0.65], ["O", 0.9746, 0.6571, 0.3471], ["Al", 0.3488, 0.539, 0.7972], ["Mg", 0.1146, 0.2983, 0.4173], ["O", 0.6775, 0.222, 0.408], ["O", 0.2202, 0.0309, 0.6272], ["O", 0.2892, 0.2276, 0.2247], ["Mg", 0.3202, 0.8169, 0.4681], ["O", 0.9156, 0.4292, 0.286], ["Mg", 0.8355, 0.465, 0.5405], ["Mg", 0.905, 0.7112, 0.622], ["O", 0.4415, 0.0285, 0.5812], ["O", 0.6489, 0.0992, 0.7449], ["Mg", 0.4835, 0.8057, 0.8485], ["Mg", 0.8469, 0.2591, 0.4608], ["O", 0.7392, 0.637, 0.2871], ["O", 0.0362, 0.3024, 0.4869], ["O", 0.4709, 0.0987, 0.3227], ["O", 0.7625, 0.09, 0.6487], ["O", 0.557, 0.8203, 0.5794], ["Mg", 0.2499, 0.0608, 0.449], ["Mg", 0.0605, 0.3587, 0.3188], ["Mg", 0.1985, 0.893, 0.2443], ["Mg", 0.6052, 0.294, 0.8369], ["O", 0.2673, 0.8129, 0.2966], ["Mg", 0.4497, 0.2147, 0.2596], ["Mg", 0.2018, 0.6857, 0.8071], ["H", 0.6569, 0.2204, 0.1934], ["H", 0.3244, 0.2811, 0.1936], ["H", 0.4237, 0.0405, 0.1895], ["H", 0.8338, 0.8943, 0.1992], ["H", 0.9052, 0.541, 0.9237], ["H", 0.6026, 0.4894, 0.8949], ["H", 0.5282, 0.9824, 0.9142], ["H", 0.1672, 0.4788, 0.8708]]}, "structure_after_r2scan": {"lattice_angstrom": [[11.0, 0.0, 0.0], [-5.5, 9.526, 0.0], [0.0, 0.0, 26.252]], "sites_fractional": [["Mo", 0.0902, 0.7025, 0.0558], ["S", 0.7583, 0.3693, 0.9963], ["S", 0.7591, 0.3716, 0.1149], ["Mo", 0.2583, 0.0362, 0.056], ["S", 0.9248, 0.7045, 0.996], ["S", 0.9234, 0.7021, 0.1154], ["Mo", 0.0918, 0.2037, 0.0562], ["S", 0.758, 0.87, 0.9965], ["S", 0.7568, 0.8685, 0.1153], ["Mo", 0.2582, 0.5368, 0.056], ["S", 0.925, 0.2029, 0.9965], ["S", 0.925, 0.2038, 0.1158], ["Mo", 0.4244, 0.8692, 0.0555], ["S", 0.0921, 0.5367, 0.9963], ["S", 0.0913, 0.5368, 0.1156], ["Mo", 0.425, 0.3699, 0.0557], ["S", 0.0916, 0.0366, 0.9968], ["S", 0.0919, 0.0367, 0.1159], ["Mo", 0.5904, 0.7025, 0.0558], ["S", 0.258, 0.3698, 0.9963], ["S", 0.2587, 0.3709, 0.1153], ["Mo", 0.7587, 0.0369, 0.0564], ["S", 0.4242, 0.7029, 0.9961], ["S", 0.4245, 0.7033, 0.1156], ["Mo", 0.5923, 0.2032, 0.056], ["S", 0.2576, 0.8694, 0.9963], ["S", 0.2565, 0.8681, 0.1153], ["Mo", 0.758, 0.5371, 0.0553], ["S", 0.4251, 0.2025, 0.9963], ["S", 0.4262, 0.2035, 0.1149], ["Mo", 0.9245, 0.8695, 0.0561], ["S", 0.5906, 0.5365, 0.996], ["S", 0.5916, 0.5364, 0.1154], ["Mo", 0.9255, 0.3701, 0.0558], ["S", 0.593, 0.0371, 0.9971], ["S", 0.5905, 0.0349, 0.115], ["O", 0.9119, 0.3934, 0.7036], ["O", 0.1641, 0.6718, 0.4248], ["O", 0.8007, 0.1168, 0.2938], ["O", 0.8434, 0.9018, 0.494], ["Mg", 0.8325, 0.2855, 0.639], ["O", 0.9034, 0.9327, 0.2302], ["Mg", 0.5557, 0.2633, 0.3669], ["O", 0.8995, 0.4437, 0.4732], ["O", 0.3272, 0.5015, 0.4168], ["O", 0.7086, 0.0952, 0.5004], ["Mg", 0.1434, 0.5838, 0.5948], ["Mg", 0.2867, 0.3692, 0.2722], ["O", 0.9313, 0.5373, 0.8915], ["O", 0.4433, 0.1176, 0.8244], ["O", 0.4194, 0.0077, 0.4693], ["Mg", 0.148, 0.9312, 0.7808], ["O", 0.9615, 0.4024, 0.5833], ["O", 0.4025, 0.8378, 0.7924], ["Al", 0.4973, 0.6207, 0.4458], ["O", 0.0296, 0.7063, 0.2365], ["O", 0.3035, 0.0614, 0.7355], ["Mg", 0.6527, 0.5446, 0.5473], ["O", 0.3184, 0.3501, 0.8046], ["O", 0.6328, 0.3914, 0.2339], ["Mg", 0.8735, 0.9146, 0.4165], ["O", 0.6978, 0.927, 0.8449], ["O", 0.41, 0.3123, 0.6674], ["Mg", 0.4493, 0.0061, 0.7515], ["O", 0.1488, 0.9482, 0.5163], ["O", 0.083, 0.3738, 0.8735], ["Mg", 0.6433, 0.5323, 0.799], ["Mg", 0.0584, 0.4034, 0.7467], ["Mg", 0.938, 0.0457, 0.634], ["Mg", 0.6757, 0.9047, 0.5167], ["O", 0.5461, 0.6439, 0.7948], ["O", 0.8556, 0.6361, 0.5511], ["Mg", 0.1898, 0.0925, 0.5688], ["Al", 0.3563, 0.9249, 0.3437], ["Mg", 0.6164, 0.4424, 0.6672], ["O", 0.4264, 0.8417, 0.3842], ["Mg", 0.5885, 0.019, 0.4349], ["Mg", 0.8917, 0.4524, 0.3589], ["Al", 0.5853, 0.4985, 0.2709], ["Mg", 0.1165, 0.0501, 0.3498], ["O", 0.4953, 0.7653, 0.4752], ["Mg", 0.247, 0.8798, 0.5676], ["O", 0.7086, 0.1865, 0.2106], ["O", 0.7383, 0.9874, 0.4017], ["Mg", 0.9466, 0.7974, 0.5024], ["O", 0.6357, 0.3523, 0.5169], ["Mg", 0.3971, 0.2336, 0.7783], ["O", 0.1161, 0.7329, 0.6194], ["Mg", 0.1285, 0.2414, 0.8336], ["Al", 0.9968, 0.0941, 0.7526], ["Mg", 0.3834, 0.378, 0.3753], ["Mg", 0.9633, 0.6748, 0.8365], ["O", 0.2629, 0.4891, 0.5871], ["Mg", 0.793, 0.9371, 0.2893], ["Mg", 0.8384, 0.5249, 0.2492], ["O", 0.9759, 0.224, 0.7841], ["O", 0.5898, 0.8163, 0.688], ["O", 0.2316, 0.5437, 0.3098], ["O", 0.4586, 0.5447, 0.2535], ["O", 0.3928, 0.8859, 0.6857], ["O", 0.9349, 0.7586, 0.4281], ["Mg", 0.9555, 0.8072, 0.2805], ["Mg", 0.086, 0.3273, 0.5603], ["O", 0.4543, 0.8899, 0.9024], ["Mg", 0.4092, 0.6859, 0.2737], ["O", 0.1933, 0.2696, 0.3434], ["Mg", 0.6568, 0.7491, 0.6306], ["O", 0.0794, 0.2721, 0.2475], ["Mg", 0.5276, 0.9275, 0.627], ["Mg", 0.7079, 0.2823, 0.7242], ["Mg", 0.8722, 0.7826, 0.7148], ["O", 0.5125, 0.5359, 0.4997], ["Mg", 0.2123, 0.8746, 0.6758], ["O", 0.8042, 0.5931, 0.6842], ["O", 0.0667, 0.1438, 0.6923], ["Mg", 0.7801, 0.6544, 0.3656], ["O", 0.3656, 0.2615, 0.5602], ["Mg", 0.4079, 0.6538, 0.5443], ["Mg", 0.2402, 0.146, 0.6843], ["O", 0.5855, 0.8521, 0.2909], ["O", 0.6352, 0.4521, 0.8676], ["Mg", 0.7955, 0.1551, 0.363], ["O", 0.159, 0.8138, 0.8355], ["Mg", 0.4485, 0.1744, 0.6212], ["Mg", 0.5973, 0.0394, 0.2672], ["O", 0.4204, 0.0288, 0.2225], ["O", 0.4759, 0.3567, 0.3153], ["Mg", 0.2767, 0.6268, 0.3778], ["O", 0.8637, 0.8445, 0.6414], ["Mg", 0.9437, 0.5803, 0.7258], ["Mg", 0.7423, 0.8157, 0.8039], ["O", 0.8309, 0.7006, 0.7942], ["Mg", 0.0988, 0.5259, 0.4779], ["Mg", 0.1061, 0.6258, 0.287], ["O", 0.0829, 0.0587, 0.8012], ["Al", 0.9492, 0.4107, 0.853], ["Mg", 0.4136, 0.7454, 0.7255], ["O", 0.9741, 0.3247, 0.3832], ["O", 0.0401, 0.1358, 0.5712], ["O", 0.0578, 0.7902, 0.7261], ["Mg", 0.448, 0.3332, 0.4951], ["Mg", 0.7158, 0.3899, 0.4467], ["O", 0.1476, 0.994, 0.2789], ["O", 0.0814, 0.0879, 0.4281], ["O", 0.7222, 0.4578, 0.3794], ["Mg", 0.3532, 0.9372, 0.8543], ["Mg", 0.0029, 0.0916, 0.4977], ["Mg", 0.0977, 0.1055, 0.2333], ["O", 0.9022, 0.8938, 0.3405], ["Mg", 0.8926, 0.2575, 0.2409], ["O", 0.6116, 0.3576, 0.7666], ["Mg", 0.7689, 0.1063, 0.8131], ["O", 0.2173, 0.9308, 0.3813], ["Mg", 0.5553, 0.1266, 0.5232], ["O", 0.2623, 0.5547, 0.7505], ["O", 0.4156, 0.2592, 0.425], ["Al", 0.0744, 0.7553, 0.3973], ["O", 0.7838, 0.2672, 0.8477], ["O", 0.8284, 0.9438, 0.7431], ["O", 0.2352, 0.6829, 0.5278], ["Mg", 0.5948, 0.8274, 0.3653], ["Al", 0.7128, 0.9862, 0.7076], ["O", 0.0105, 0.5273, 0.7981], ["Mg", 0.3812, 0.4088, 0.6097], ["O", 0.6134, 0.6715, 0.3938], ["O", 0.5817, 0.5526, 0.6126], ["O", 0.3164, 0.5977, 0.8517], ["O", 0.6488, 0.2797, 0.6506], ["O", 0.9994, 0.6576, 0.3428], ["Al", 0.3626, 0.5258, 0.7999], ["Mg", 0.1249, 0.2887, 0.4149], ["O", 0.6892, 0.2153, 0.408], ["O", 0.2341, 0.0248, 0.6286], ["O", 0.307, 0.234, 0.2229], ["Mg", 0.3361, 0.8043, 0.4659], ["O", 0.9329, 0.4263, 0.2839], ["Mg", 0.8427, 0.4516, 0.5417], ["Mg", 0.9203, 0.7046, 0.6216], ["O", 0.4547, 0.0201, 0.5821], ["O", 0.6636, 0.0886, 0.7465], ["Mg", 0.498, 0.7871, 0.8488], ["Mg", 0.8599, 0.2518, 0.46], ["O", 0.7569, 0.6329, 0.2873], ["O", 0.0571, 0.3059, 0.4849], ["O", 0.4872, 0.0934, 0.3208], ["O", 0.7783, 0.0815, 0.6502], ["O", 0.5689, 0.8109, 0.5791], ["Mg", 0.2652, 0.0492, 0.4484], ["Mg", 0.0683, 0.3476, 0.3159], ["Mg", 0.219, 0.8879, 0.2411], ["Mg", 0.6187, 0.2802, 0.8393], ["O", 0.2929, 0.8071, 0.2913], ["Mg", 0.4562, 0.2098, 0.2602], ["Mg", 0.2169, 0.6731, 0.8082], ["H", 0.6791, 0.2562, 0.2076], ["H", 0.3473, 0.2931, 0.1935], ["H", 0.454, 0.0514, 0.188], ["H", 0.8509, 0.8918, 0.1995], ["H", 0.8425, 0.4974, 0.9091], ["H", 0.5859, 0.4643, 0.8954], ["H", 0.5491, 0.964, 0.9085], ["H", 0.1778, 0.4638, 0.8742]]}, "definitions": "The barrier for holes is the channel's valence edge less the insulator's, and that for electrons is the insulator's conduction edge less the channel's. By our own rule, the glass's valence edge passes over one filled level for every 20 anions, which in oxides usually puts it 0.2 to 0.7 eV under the highest, and with nitrogen can put it further. Its conduction edge passes over up to as many empty levels that are spread over fewer than ten atoms.", "run_times": ["r²SCAN and HSE06 on the channel in our DFT code, 2 runs (3 to 12 atoms): 8 to 30 s each on 16 vCPUs (AMD EPYC, Intel Xeon).", "melt, quench and vibrations of the glass with PET-MAD, 6 runs (131 atoms): 1,140 to 2,102 s each on 4 vCPUs (AMD EPYC, Intel Xeon).", "r²SCAN relaxation of the glass in our DFT code, 6 runs (131 atoms): 103 to 447 s each on 16 vCPUs (AMD EPYC, Intel Xeon).", "levels of the glass in our DFT code, once with HSE06 and twice with dielectric-dependent PBE0, 6 runs (131 atoms): 285 to 595 s each on 16 vCPUs (AMD EPYC).", "melt and quench of the film with PET-MAD, 16 runs (166 atoms): 1,147 to 3,192 s each on 4 vCPUs (AMD EPYC, Intel Xeon).", "relaxation of the sheet on the film with PET-MAD and D3, 16 runs (202 atoms): 374 to 704 s each on 4 vCPUs (AMD EPYC, Intel Xeon).", "r²SCAN+rVV10 relaxation of the stack in our DFT code, 16 runs (202 atoms): 73 to 170 s each on 16 vCPUs (AMD EPYC, Intel Xeon)."]}